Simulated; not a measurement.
{"formula": "AgPtF4", "space_group": "I4/mcm", "property": "refractive index and optical absorption", "method": {"name": "r²SCAN by independent particles, moved to HSE06's gap, without excitons, local fields, phonons or spin–orbit coupling", "program": "dft", "known_error": "We have no test on magnets, and in our tests on 54 other crystals with direct gaps over 1.2 eV, it missed the refractive index measured below the gap by 3% on average."}, "notes": ["Spin–orbit coupling, which is left out, may change the gap and this spectrum.", "The onsets share the error of HSE06's gap. In our one test on a magnet of a 4d or 5d metal HSE06's gap was about 2 eV wider than the measured one, and in 44 magnetic insulators of 3d metals it missed by 0.7 eV on average.", "The remaining notes are on the crystal's structure and ground state.", "The ground state's two gaps alone don't show whether spin–orbit coupling has inverted the bands.", "The magnetic orders were compared without spin–orbit coupling, which is strong on Pt, and can change which is lowest.", "r²SCAN can choose the wrong magnetic order, or give one to a crystal that really has none."], "caution": "Some of these results are doubtful; see the notes after them.", "values": {"refractive_index_at_long_wavelengths": 2.34, "electronic_permittivity": 5.5, "refractive_index_at_589_nm": 2.59, "refractive_index_at_589_nm_by_polarisation": {"across c": 2.73, "along c": 2.45}, "birefringence_at_long_wavelengths": 0.28, "birefringence_at_589_nm": 0.283, "abbe_number": null, "onset_of_direct_absorption_at_1_per_μm_eV": 1.52, "onset_above_band_gap_eV": 0.09, "onset_of_direct_absorption_at_10_per_μm_eV": 1.79, "direct_absorption_at_589_nm_per_μm": 67, "efficiency_of_an_ideal_solar_cell_0.5_μm_thick_by_direct_absorption_percent": 28.0}, "structure": {"cell": {"a": 5.513, "c": 11.116}, "sites": [["Ag", "4a", 0, 0, 0.25], ["Pt", "4d", 0, 0.5, 0], ["F", "16l", 0.1873, 0.6873, 0.1174]], "relaxed_in": "r²SCAN", "starting_structure": "a calculated one from the Open Quantum Materials Database"}, "ground_state": {"method": "r²SCAN", "program": "dft", "energy_above_hull_meV_per_atom": 89, "magnetic_order": "antiferromagnetic"}, "notes_on_the_results": {"notes": ["Every transition is moved up by 1.21 eV, which makes the least direct gap 1.48 eV, as in HSE06. The band gap in HSE06 is 1.43 eV, and without phonons nothing is absorbed between the two.", "The transition across r²SCAN's least direct gap is forbidden or nearly so: its Kane energy 2|p|²/m is under 0.01 eV. No transition at that point up to 3.0 eV higher has a mean Kane energy of 1 eV.", "Some polarisation reaches 1 per μm at 1.51 eV, and at 1.60 eV all of them do, a spread of 0.09 eV. By axis, it is first reached at 1.51 eV across c and 1.60 eV along c.", "Up to 8 eV, the mean ε₂, smoothed by 0.1 eV, has peaks of 15 at 2.1 eV and 2.6 at 4.3 eV.", "Light of 589 nm lies above the direct gap, so the index there is the real part of a complex one, which we haven't tested and which can change fast with the wavelength. The mean index doesn't rise from 656 nm to 486, where it is 3.81 and 1.22, so it has no Abbe number.", "Sunlight (AM1.5G) offers 31.6 mA/cm² above the band gap of 1.43 eV, of which a film 500 nm thick on a mirror, with no reflection at its front, absorbs 26.9. With only the radiative loss of a perfect absorber with that gap, a film's efficiency would be 28.0%. That is as uncertain as the absorption near the edge.", "The shift exceeds the gap that it corrects, so the strength of the absorption near the edge is uncertain. Where that absorption is strong, the index is uncertain too, even at long wavelengths. In a magnet one shift for all transitions is crude, and those within an ion's own shell, which colour many such crystals, are missing. If p, d or f levels of Pt form a band edge, spin–orbit coupling mixes them, which can brighten a weak or forbidden transition, though not one that parity forbids, and can shrink the spread between polarisations.", "The remaining notes are on the crystal's structure and ground state.", "Without a U, the gap in r²SCAN of a compound with moments on an open d shell can be several times too narrow."]}, "run_times": {"this_property": ["HSE06 single point with band energies (24 atoms, 32 k-points, bands at 3 k-points, spin-polarised): 68 s on 16 vCPUs (AMD EPYC).", "r²SCAN single point with independent-particle optics (24 atoms, 300 k-points, 75-point k-mesh for the optics, 223 bands, k·p interpolation between the k-points, spin-polarised): 72 s on 16 vCPUs (AMD EPYC).", "r²SCAN single point with independent-particle optics (24 atoms, 300 k-points, 1 k-point for the optics, 48 empty bands, spin-polarised): 72 s on 16 vCPUs (AMD EPYC).", "Together these used 57 vCPU-minutes."]}}